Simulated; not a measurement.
{"formula": "Y2RhCu3", "space_group": "Fmmm", "property": "orbital make-up of the electronic states", "method": {"name": "r²SCAN, with Löwdin's projections of the states", "program": "our DFT code", "known_error": "In our tests on 61 crystals, our DFT code and VASP agreed within 0.05 eV on a centre and 1 point on a share nine times in ten, but another choice of orbitals often changes a share by 10 to 60% of itself, and typically moves a centre by 0.1 eV, or by 0.3 for an early metal's d and 0.7 for a metal's p."}, "notes": ["Our DFT code projects the states on free atoms' orbitals, made orthogonal by Löwdin's method, and our own script averages over energy, so counts and shares are approximate.", "A shell's centre is the mean energy of the middle 80% of its filled states, over all its element's atoms, and its marks are the means around their 10% and 90% points. Its count includes its share of the bonds, so a formally empty shell has one too.", "Energies are from the Fermi level, and states are counted down to −12 eV, or −17 for Y 4d. A shell may have gaps between its marks, so its centre is a mean and needn't be a level. Weight in a distant band can pull a mark far out, and the centre too.", "Densities of states are of both spins, and are converged to about 5%, except beside narrow peaks and in dips. Those at the Fermi level are averaged over about 0.1 eV, so beside a steep edge they take in its tail.", "The rest of the states lies in shells that aren't named, such as most elements' outer s, or in no orbital, as between the atoms. Most metals' empty p shells aren't projected on, so their neighbours' counts and shares take in part of that weight.", "The d shell of Y is wide enough to take in part of the neighbours' states, so its weight in the filled states and at the Fermi level can be too high."], "values": {"filled_shells": {"Y 4d": {"electrons_per_atom": 2.1, "centre_eV": -2.53, "lower_mark_eV": -4.6, "upper_mark_eV": -0.4}, "Rh 4d": {"electrons_per_atom": 8.6, "centre_eV": -2.28, "lower_mark_eV": -3.9, "upper_mark_eV": -1.1}, "Cu 3d": {"electrons_per_atom": 9.7, "centre_eV": -3.25, "lower_mark_eV": -4.0, "upper_mark_eV": -2.1}}, "states_at_the_fermi_level_per_eV_per_atom": 0.58, "mean_states_per_eV_per_atom_in_ranges_from_the_fermi_level": {"−1.5 to 0 eV": 0.51, "−0.3 to 0 eV": 0.46, "0 to 0.3 eV": 0.68, "0 to 1.5 eV": 0.69}, "shares_at_the_fermi_level_percent": {"Y 4d": 47, "Rh 4d": 11, "Cu 3d": 8, "the rest": 34}, "states_at_the_fermi_level_per_eV_per_atom_of_its_element": {"Y 4d": 0.83, "Rh 4d": 0.38, "Cu 3d": 0.093}}, "structure": {"cell": {"a": 7.258, "b": 8.487, "c": 14.377}, "sites": [["Y", "8f", 0.25, 0.25, 0.25], ["Y", "8g", 0.2449, 0, 0], ["Rh", "8i", 0, 0, 0.1621], ["Cu", "8i", 0, 0, 0.335], ["Cu", "16m", 0, 0.2427, 0.4178]], "relaxed_in": "r²SCAN", "starting_structure": "a calculated one from the Alexandria database"}, "ground_state": {"method": "r²SCAN", "program": "our DFT code", "energy_above_hull_meV_per_atom": 68, "magnetic_order": "none"}, "notes_on_the_results": {"notes": ["Within 1.5 eV of the Fermi level the density of states, per eV and atom and averaged over about 0.1 eV, is highest (1.31) at the lower end of that range. Within 1.5 eV of the Fermi level it is lowest (0.24) at −0.95 eV."]}, "run_times": {"this_property": ["Our DFT code, r²SCAN single point with density of states (12 atoms, 7×7×7 k-mesh, 13×13×13 k-mesh for the density of states): 69 s on 16 vCPUs (Intel Xeon)."]}}